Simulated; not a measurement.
{"formula": "Mg2Ti3O8", "space_group": "P6_3mc", "property": "point defect", "of": {"defect": "Ho on Mg's site", "site": ["Mg", "2b", "1/3", "2/3", 0.3931]}, "method": {"name": "HSE06 supercell at one k-point, with the atoms held where r²SCAN left them after a search in PBEsol, and corrected for its size, with the 4f electrons of Ho held in the core, as many as Ho³⁺ has", "program": "VASP 6.6.1, with our DFT code for the band gap and the permittivities, and pydefect 0.10.1 for the correction", "known_error": "This sort of defect wasn't checked systematically, but donors' levels deeper than 0.1 eV were 0.3 eV from measured ones on average, and anion vacancies' 0.5 eV; any level at which the 4f shell of Ho gains or loses an electron is missing, and so is any charge that needs one."}, "notes": ["Charges from +1 to −1 were calculated, in a supercell of 78 atoms whose images lie 10.2 Å apart. There, at one mean-value k-point, away from Γ, VASP relaxed eleven defect structures with PBEsol, and then, with r²SCAN, the best at each charge that the defect held. A relaxation stops, often at its first step in the second functional, once it is predicted to gain under 4 meV more in the first or 8 meV in the second, and that gain is counted. One that runs out of steps may have up to 50 meV left. The size correction (after Kumagai and Oba) uses a static permittivity of 8 to 83 by axis. Of two sites it is on the one that is lowest at a charge of +1, by 0.23 eV in PBEsol. Its other charges were started only there, and on another site its levels may differ.", "Only the nearest neighbours are listed, so longer bonds may be left out.", "In such a compound of Ti, HSE06's gap may be too wide as well as too narrow, and the levels' depths err with it.", "The remaining notes are on the crystal's structure and ground state.", "In a wide-gap oxide of Ti, V, Nb, Ta, Mo or W, the gap in r²SCAN is typically 0 to 15% below the measured edge of absorption, by our tests."], "caution": "Some of these results are doubtful; see the notes after them.", "structure": {"cell": {"a": 5.915, "c": 9.341}, "sites": [["Mg", "2b", "1/3", "2/3", 0], ["Mg", "2b", "1/3", "2/3", 0.3931], ["Ti", "6c", 0.1628, 0.8372, 0.6726], ["O", "2a", 0, 0, 0.0649], ["O", "2b", "1/3", "2/3", 0.7856], ["O", "6c", 0.1634, 0.8366, 0.2713], ["O", "6c", 0.4811, 0.5189, 0.5503]], "relaxed_in": "r²SCAN", "starting_structure": "a calculated one from the Materials Project"}, "values": {"host_band_gap_eV": 4.39, "stable_charges": null, "transition_levels": [{"charges": "+1/0", "above_valence_band_eV": null, "below_conduction_band_eV": null}]}, "ground_state": {"method": "r²SCAN", "program": "our DFT code", "energy_above_hull_meV_per_atom": 48, "magnetic_order": "none"}, "notes_on_the_results": {"notes": ["VASP then ran HSE06 on two of the defect's structures and on the perfect cell, with the atoms held. Those are the states that were stable in r²SCAN or might become so, and the hybrid hasn't tested any other charge. The valence-band top is the perfect cell's highest level, moved by r²SCAN's step from its k-point to the true top, and the gap of 4.4 eV is HSE06's by our DFT code.", "The study in r²SCAN has these doubts. An electron traps itself beside it by 0.56 eV, and in the perfect crystal by 0.52 eV, so the defect hardly binds it, and the energy and levels at a charge of 0 aren't counted. The hybrid ran only on its structures, so a level beside a charge of 0 isn't settled here either.", "A carrier is widely spread in the hybrid. In so small a cell its exchange with itself and the size correction then make its level too deep, so that isn't settled.", "As the Fermi level rises through the gap, the defect's charge seems to go from +1 to 0. (+1/0) isn't settled, and came out 4.03 eV above the valence-band top and 0.36 eV below the conduction-band bottom. No negative state was found to be stable in the gap (but no starting structure put a second electron into the first one's distortion).", "Counting from the valence-band top, the study from r²SCAN's energies, in the same gap, has (+1/0) at 3.84 eV. That study's energy at a charge of 0 isn't plain r²SCAN's, whose self-interaction tends to spread a carrier. The trapped electron's energy is taken from its orbital, as calculated in the same structure without that carrier. Not all of that study's levels are settled.", "At a charge of +1, it has 6 O at 2.18 to 2.24 Å, where Mg had 6 O at 2.08 to 2.11 Å. At a charge of 0, with one unpaired electron and 78% of the atoms' spin on two Ti, it has 6 O at 2.15 to 2.24 Å, where Mg had 6 O at 2.08 to 2.11 Å.", "At a charge of 0 a carrier has a wide orbital, which in so small a cell gains up to 0.15 eV too much by exchange with itself, so it may be bound that much less. With self-interaction taken out, the study in r²SCAN traps an electron 0.56 eV from the conduction-band bottom, at a charge of 0. Methods can differ by half an eV or more on such a carrier, even on one structure.", "The 4f electrons of Ho are held in the core, so any band edge, level or trapping that they would bring is left out. At a charge of −1 the extra electrons spread widely from each of the search's usual starting structures that settled in PBEsol, whose conduction band lies too low. So four distorted starting structures were relaxed again at a k-point where that band lies 0.14 eV higher. None gave a settled structure with those electrons localised in the gap. A DX centre isn't ruled out.", "The remaining notes are on the crystal's structure and ground state.", "Learned potentials relaxed some other structures of this formula and put them higher, and DFT didn't calculate them, so one may still be lower."]}, "run_times": {"this_property": ["Our DFT code, r²SCAN single point (26 atoms, 48 k-points): 7 s on 4 vCPUs (Intel Xeon 6975P-C).", "Our DFT code, HSE06 single point with band energies (26 atoms, 32 k-points, bands at 1 k-point): 62 s on 16 vCPUs (AMD EPYC).", "Our DFT code, r²SCAN single point with band energies (26 atoms, 75 k-points, bands at 4 k-points): 15 s on 4 vCPUs (Intel Xeon 6975P-C).", "Our DFT code, r²SCAN DFPT Γ-point phonons, permittivity and Born charges with their ground state (26 atoms, 48 k-points, further k-points of its own for the field's response): 72 s on 16 vCPUs (AMD EPYC).", "pydefect, finite-size charge corrections, 18 runs: 2 to 3 s each on 4 vCPUs, summing to 40 s.", "Its runs, timed or not, include those on the perfect crystal, and the semilocal search for the defect's structures."]}}